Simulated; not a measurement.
{"formula": "Sc2MgPd3", "space_group": "P4/mmm", "property": "relaxed structure and formation energy", "method": {"name": "r²SCAN", "program": "dft", "known_error": "On alloys and other crystals with few anions or none in our tests, it missed measured formation enthalpies by 0.05 eV per atom and volumes by 1.5% on average. Its competing phases and elements may have used any of our builds. Put on one zero, their energies agreed within 0.13 meV per atom in nine of ten, but about one magnetic run in fifty ended in another state."}, "notes": ["A learned potential took the relaxation's first steps, and DFT finished it. No distortion of lower symmetry was looked for, except any that an order of spins or orbitals brings, so the crystal may be unstable against one.", "The hull is built from a list of measured and predicted phases of these elements, in the same method. Most of those were relaxed by a learned potential and then loosely by DFT, which in a few left the potential's cell as it was.", "In our tests the cohesive energies of 22 transition metals missed by 0.4 eV per atom on average, and a compound carries its elements' errors in proportion.", "The states at the Fermi level are averaged over about 0.1 eV.", "A label such as Pd1 counts that element's sites, in the structure's order.", "The formation energy is relative to hcp Sc (ferromagnetic in r²SCAN, unlike the real metal; the moments lower that metal by about 40 meV per Sc atom), hcp Mg and fcc Pd (ferromagnetic in r²SCAN, unlike the real metal; the moments lower that metal by about 10 meV per Pd atom).", "Our list of phases has no other structure of this formula, so none was compared."], "values": {"formation_energy_eV_per_atom": -0.857, "energy_above_hull_meV_per_atom": 0, "cohesive_energy_eV_per_atom": 4.54, "band_gap_eV": 0.0, "states_at_fermi_level_per_eV_per_atom": 0.48, "unenhanced_sommerfeld_coefficient_mJ_per_K2_per_mol_of_atoms": 1.14, "density_g_per_cm3": 6.97, "volume_Å3_per_atom": 17.22, "magnetic_order": "none", "dimensions_of_bonding": 3, "is_polar": false, "nearest_neighbours_Å": {"Mg–Pd": 2.8, "Sc–Pd": 2.81}, "neighbours": {"Sc": "8 Pd (4 at 2.81 and 4 at 2.85 Å), 1 Mg at 3.17 Å and 5 Sc (4 at 3.27 and 1 at 3.33 Å)", "Mg": "8 Pd at 2.80 Å, 2 Sc at 3.17 Å and 4 Mg at 3.27 Å", "Pd1": "8 Sc at 2.85 Å and 6 Pd (2 at 3.26 and 4 at 3.27 Å)", "Pd2": "4 Mg at 2.80 Å, 4 Sc at 2.81 Å and 6 Pd (1 at 3.15, 1 at 3.26 and 4 at 3.27 Å)"}, "lowest_mixture_of_other_formulas": [{"formula": "Sc3MgPd4", "space_group": "R-3m", "share_of_atoms": 0.667, "formation_energy_eV_per_atom": -0.871, "structure_is_by_analogy": true}, {"formula": "ScMgPd2", "space_group": "Fm-3m", "share_of_atoms": 0.333, "formation_energy_eV_per_atom": -0.831, "structure_is_from": "the Materials Project"}], "energy_above_that_mixture_meV_per_atom": 0}, "structure": {"cell": {"a": 3.268, "c": 9.674}, "sites": [["Sc", "2g", 0, 0, 0.3277], ["Mg", "1a", 0, 0, 0], ["Pd", "1d", 0.5, 0.5, 0.5], ["Pd", "2h", 0.5, 0.5, 0.1631]], "relaxed_in": "r²SCAN", "before_relaxation": {"source": "a calculated one from the Alexandria database", "space_group": "P4/mmm", "cell": {"a": 3.254, "c": 9.932}, "sites": [["Sc", "2g", 0, 0, 0.3277], ["Mg", "1a", 0, 0, 0], ["Pd", "1d", 0.5, 0.5, 0.5], ["Pd", "2h", 0.5, 0.5, 0.1639]]}}, "notes_on_the_results": {"notes": ["The relaxed crystal is itself among the listed phases, one from Alexandria.", "No lower state came from starting with parallel or opposed spins."]}, "run_times": {"relaxation_and_ground_state": ["The learned potential PET-MAD, first guess at the structure, which DFT may not use (6 atoms): 14 s on 4 vCPUs (AMD EPYC).", "r²SCAN single point, 13 runs: from 6 s (6 atoms, 324 k-points, light settings) to 29 s (12 atoms, 192 k-points, spin-polarised, light settings) on 4 vCPUs (AMD EPYC), summing to 2.8 min.", "r²SCAN relaxation (6 atoms, 384 k-points, 5 steps): 15 s on 4 vCPUs (AMD EPYC).", "r²SCAN relaxation (6 atoms, 864 k-points, 4 steps): 6 s on 16 vCPUs (AMD EPYC).", "r²SCAN single point with band energies (6 atoms, 432 k-points, bands at 205 k-points): 15 s on 4 vCPUs (AMD EPYC).", "Together these used 16 vCPU-minutes."]}}